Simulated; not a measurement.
{"formula": "Y2Pd9Ag", "space_group": "P4/mmm", "property": "electric field gradients and quadrupole couplings", "method": {"name": "r²SCAN", "program": "dft", "known_error": "In our tests on 74 crystals, 83 quadrupole couplings of various elements lay typically 10% from the measured ones, and within 25% four times in five, though small ones can be far off."}, "caution": "Some of these results are doubtful; see the notes after them.", "structure": {"cell": {"a": 4.059, "c": 12.118}, "sites": [["Y", "2g", 0, 0, 0.3281], ["Pd", "1c", 0.5, 0.5, 0], ["Pd", "2e", 0, 0.5, 0.5], ["Pd", "2h", 0.5, 0.5, 0.331], ["Pd", "4i", 0, 0.5, 0.1604], ["Ag", "1a", 0, 0, 0]], "relaxed_in": "r²SCAN", "starting_structure": "a calculated one from the Alexandria database"}, "values": {"sites": null}, "ground_state": {"method": "r²SCAN", "program": "dft", "energy_above_hull_meV_per_atom": 20, "magnetic_order": "none"}, "notes_on_the_results": {"notes": ["The gradients are for atoms at rest. Vzz is the tensor's principal value of largest size, in 10²¹ V/m², and η its asymmetry. C_Q is the size of eQVzz/h, for ¹⁰⁵Pd, which has spin 5/2 and Q = +660 mb (Stone, IAEA, INDC(NDS)-0833, 2021). A site's number counts its element's sites in the structure's order. None is given as a value, since a gradient at Pd didn't settle.", "The gradient at Pd1 didn't settle, since its Vzz of about −0.05 changes by 0.05 on a coarser mesh of k-points.", "At Pd2, Vzz = −10.3 at right angles to c and η = 0.22, so ¹⁰⁵Pd has C_Q = 164 MHz and its highest NQR line at 48.9 MHz.", "At Pd3, Vzz = −11.1 along c and η = 0, so ¹⁰⁵Pd has C_Q = 178 MHz and its highest NQR line at 53.3 MHz.", "At Pd4, Vzz = −5.27 at right angles to c and η = 0.19, so ¹⁰⁵Pd has C_Q = 84.1 MHz and its highest NQR line at 25.1 MHz.", "By Löwdin's projections, Pd2's d orbitals hold 9.39 electrons, and dxy + dx²−y² − (dxz + dyz)/2 − dz² is 0.00, with z along the axis of Vzz; Pd3's d orbitals hold 9.37 electrons, and dxy + dx²−y² − (dxz + dyz)/2 − dz² is −0.01, with z along the axis of Vzz; Pd4's d orbitals hold 9.39 electrons, and dxy + dx²−y² − (dxz + dyz)/2 − dz² is 0.00, with z along the axis of Vzz. These counts move charge from anions to cations, so they compare only between sites with like neighbours, and to about 0.03 electron. A positive imbalance makes Vzz more positive, but uneven p orbitals, which aren't counted, often outweigh it.", "Vzz at other sites: Y −0.32, Ag −0.65.", "At another element's site that isn't called unsure, a coarser mesh of k-points may change the gradient by up to a quarter, or by 0.04 × 10²¹ V/m² where it is small."]}, "run_times": {"this_property": ["r²SCAN single point with electric field gradients (12 atoms, 968 k-points): 11 s on 16 vCPUs (AMD EPYC).", "r²SCAN single point with electric field gradients (12 atoms, 432 k-points): 44 s on 4 vCPUs (Intel Xeon).", "r²SCAN single point (12 atoms, 432 k-points): 61 s on 4 vCPUs (Intel Xeon).", "Together these used 9.9 vCPU-minutes."]}}